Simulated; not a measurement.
{"formula": "ZnS2", "space_group": "Pa-3", "property": "the gap in a hybrid whose exact exchange follows the crystal's screening at every distance", "method": {"name": "a range-separated dielectric-dependent hybrid, starting from the crystal as relaxed in r²SCAN", "program": "dft", "run_in": "DD-RSH-CAM with spin–orbit coupling", "in_general": "DD-RSH-CAM (Chen et al., 2018, Phys. Rev. Materials 2, 073803) has full exact exchange at short range, and at long range a share 1/ε∞, by r²SCAN. Elements beyond Ni bring spin–orbit coupling, except beside some lanthanides. Zero-point motion is omitted. On 37 semiconductors without O or Cu, at measured cells, its mean error was 0.16 eV, and plain HSE06's 0.22. Many oxides' gaps are 0.5 to 1 eV too wide. The DFT code gives the permittivity, the screening and the levels. Our own scripts fit the range, and find the band edges, taking levels between the k-mesh's points from a like hybrid of shorter range."}, "notes": ["The DFT code calculated the crystal as relaxed in r²SCAN, with no atom moved, and made its orbitals self-consistent in the dielectric-dependent hybrid DD-RSH-CAM. Here its share of exact exchange falls from 100% at short range to 13.3% at long range, and the rest is PBE's. The share is half way down when two electrons are 0.36 Å apart.", "The share at long range is the inverse of the electronic permittivity, which by perturbation theory in r²SCAN is 7.52."], "values": {"band_gap_by_DD-RSH-CAM_in_eV": 2.8, "excess_of_the_least_direct_gap_over_the_band_gap_by_DD-RSH-CAM_in_eV": 0.37, "electronic_permittivity_by_r²SCAN": 7.52, "inverse_range_of_the_screening_in_Å⁻¹": 1.34}, "structure": {"cell": {"a": 5.949}, "sites": [["Zn", "4a", 0, 0, 0], ["S", "8c", 0.3994, 0.3994, 0.3994]], "relaxed_in": "r²SCAN", "starting_structure": "a calculated one from the Materials Project"}, "notes_on_the_results": {"notes": ["The inverse range, μ = 1.34 Å⁻¹, is fitted to the screening, as calculated at 894 wavevectors in the random-phase approximation on r²SCAN's bands.", "Band gap in DD-RSH-CAM, with spin–orbit coupling: 2.80 eV, indirect, from Γ to a point near k = (0.23, 0.23, 0.23). The least direct gap is 3.17 eV, at Γ. Without the coupling the band gap is the same. Here k is in the reciprocal axes of the conventional cell."]}, "run_times": {"this_calculation": ["r²SCAN DFPT permittivity and Born charges with their ground state (12 atoms, 5×5×5 k-mesh, further k-points of its own for the field's response): 14 s on 16 vCPUs (AMD EPYC).", "RPA@r²SCAN dielectric matrix at one q-point with its ground state (12 atoms, 4 k-points, 878 empty bands, 150 eV screening cutoff): 16 s on 16 vCPUs (AMD EPYC).", "DD-RSH-CAM single point (12 atoms, 54 k-points): 38 s on 16 vCPUs (Intel Xeon).", "DD-RSH-CAM's screened stand-in single point with band energies (12 atoms, 54 k-points, bands at 3 k-points): 1.8 min on 16 vCPUs (Intel Xeon).", "r²SCAN+SOC single point with band energies (12 atoms, 32 k-points, with a search for the band edges over many further k-points): 9 s on 16 vCPUs (AMD EPYC).", "DD-RSH-CAM+SOC single point (12 atoms, 54 k-points): 2.0 min on 16 vCPUs (AMD EPYC).", "DD-RSH-CAM's screened stand-in+SOC single point with band energies (12 atoms, 54 k-points, bands at 1 k-point): 2.5 min on 16 vCPUs (AMD EPYC).", "Together these used 2.0 vCPU-hours."]}}